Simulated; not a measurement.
{"material": "amorphous Zr₀.₇La₀.₃O₁.₈₅ on monolayer MoS₂", "family": "amorphous insulators on monolayer channels", "design": {"channel": "MoS2", "host": "Zr", "guest": "La", "share": 0.3, "nitrogen": 0}, "what": "one cell of amorphous Zr₀.₇La₀.₃O₁.₈₅", "formula": "La10Zr24O63", "method": "Quenched from the melt with the learned potential PET-MAD, which also gave the vibrations, and relaxed with its cell in r²SCAN (our DFT code). The gap with vibrations is from one snapshot, so its difference from the gap at rest is noisy. A gap is at Γ. It passes over one filled level for every 20 anions, and up to as many empty ones that are spread over fewer than ten atoms. The optical permittivity is from r²SCAN in VASP.", "check_against_measurements": {"summary": "This method failed its check, against 20 barriers for holes by photoemission on MoS₂ and WS₂ of one or more layers. A change of insulator was 1.31 eV off (root mean square), where 0.5 was allowed and predicting no change gives 1.28. The values were 1.0 eV off, and the worst, one each of TiO₂ and ZnO, 2.5 eV. Three changes of channel on silica were 0.95 eV off, against 0.57. Six conduction edges by internal photoemission were from 0.4 eV too low to 1.4 eV too high. These figures are from before hydrogen was tethered to the anions in the melt. The channel's gap, which the barrier for electrons subtracts, is unchecked, as are the density, the permittivity and the bonds.", "properties": {}}, "caveats": ["By our own rule, a cell is partly crystallised if its cations' strongest Bragg peak is over half a perfect crystal's. Glassy ones have 0.15 to 0.4 of it, and some lie between.", "The hybrid's gaps of these glasses can miss those of real films by about 2 eV either way. Silica's is 9.9 eV against a measured 8.9 (Afanas'ev and Stesmans, 2000)."], "quench_ps": 13.8, "partly_crystallised": false, "density_g_cm3": 5.472, "optical_permittivity_zz": 4.357, "gap_ev": {"r2scan": 4.337, "hse06": 5.405, "dielectric_dependent_pbe0": 5.975, "dielectric_dependent_pbe0_with_vibrations": 5.365}, "cations": {"La": {"anions_around": 7.3, "median_bond_angstrom": 2.508}, "Zr": {"anions_around": 6.208, "median_bond_angstrom": 2.112}}, "largest_force_left_ev_angstrom": 0.04, "structure_from_learned_potential": {"lattice_angstrom": [[11.202, 0.0, 0.0], [0.0, 11.202, 0.0], [0.0, 0.0, 11.202]], "sites_fractional": [["O", 0.7281, 0.8468, 0.1855], ["O", 0.4219, 0.46, 0.9608], ["O", 0.1244, 0.6433, 0.7912], ["O", 0.1107, 0.5486, 0.2849], ["La", 0.1349, 0.307, 0.0549], ["O", 0.3359, 0.7189, 0.9123], ["O", 0.938, 0.6149, 0.4637], ["La", 0.6279, 0.3556, 0.3757], ["Zr", 0.9374, 0.4791, 0.3317], ["O", 0.6105, 0.1823, 0.5094], ["O", 0.9236, 0.3169, 0.9605], ["La", 0.1, 0.9965, 0.0862], ["O", 0.2324, 0.8164, 0.4239], ["O", 0.8661, 0.3308, 0.7378], ["O", 0.457, 0.7307, 0.525], ["La", 0.3927, 0.157, 0.5639], ["O", 0.3043, 0.0384, 0.3702], ["O", 0.7818, 0.0344, 0.3526], ["Zr", 0.1333, 0.9728, 0.455], ["Zr", 0.6634, 0.0077, 0.179], ["O", 0.2881, 0.8089, 0.6933], ["O", 0.0487, 0.4546, 0.6332], ["Zr", 0.5022, 0.3581, 0.0862], ["O", 0.4558, 0.2236, 0.9565], ["Zr", 0.4071, 0.8484, 0.3925], ["Zr", 0.9726, 0.3088, 0.5803], ["Zr", 0.2582, 0.5482, 0.9069], ["O", 0.9199, 0.4638, 0.1533], ["La", 0.7341, 0.6214, 0.1402], ["O", 0.7569, 0.543, 0.343], ["O", 0.2758, 0.1104, 0.1034], ["O", 0.2737, 0.6058, 0.1038], ["O", 0.248, 0.976, 0.9031], ["La", 0.9419, 0.5077, 0.8263], ["Zr", 0.4062, 0.0422, 0.9716], ["Zr", 0.4179, 0.7289, 0.0793], ["Zr", 0.4455, 0.5531, 0.6094], ["O", 0.0893, 0.5183, 0.9887], ["Zr", 0.3692, 0.1712, 0.2574], ["O", 0.8133, 0.3005, 0.2948], ["O", 0.0161, 0.1725, 0.7059], ["Zr", 0.1583, 0.0777, 0.7689], ["Zr", 0.6527, 0.014, 0.4835], ["Zr", 0.6681, 0.6537, 0.8442], ["Zr", 0.762, 0.6122, 0.5223], ["O", 0.5358, 0.1978, 0.198], ["O", 0.9301, 0.6963, 0.1984], ["O", 0.673, 0.4756, 0.7902], ["O", 0.3107, 0.1791, 0.7609], ["O", 0.7406, 0.7873, 0.4947], ["O", 0.6681, 0.8315, 0.7958], ["O", 0.8413, 0.008, 0.8626], ["O", 0.5957, 0.018, 0.0053], ["O", 0.4914, 0.3348, 0.6702], ["O", 0.68, 0.3922, 0.0684], ["Zr", 0.662, 0.0147, 0.8341], ["La", 0.3241, 0.5071, 0.2983], ["O", 0.2122, 0.0464, 0.5977], ["O", 0.3925, 0.2846, 0.3972], ["Zr", 0.9308, 0.1535, 0.3257], ["O", 0.0135, 0.8529, 0.5221], ["O", 0.3223, 0.3315, 0.1697], ["O", 0.0307, 0.9815, 0.2924], ["O", 0.0075, 0.1231, 0.4806], ["O", 0.8162, 0.648, 0.6956], ["O", 0.0124, 0.3343, 0.4018], ["O", 0.5758, 0.6767, 0.0076], ["O", 0.7272, 0.0019, 0.6431], ["O", 0.4038, 0.9023, 0.0864], ["O", 0.6061, 0.5038, 0.5386], ["O", 0.7988, 0.3728, 0.5347], ["O", 0.1115, 0.7889, 0.0261], ["O", 0.5454, 0.9729, 0.3238], ["O", 0.303, 0.5431, 0.5019], ["O", 0.5158, 0.6655, 0.7344], ["O", 0.427, 0.7229, 0.2645], ["La", 0.8837, 0.8295, 0.3425], ["Zr", 0.8986, 0.1802, 0.8436], ["O", 0.2186, 0.365, 0.8801], ["O", 0.018, 0.1948, 0.1765], ["O", 0.8144, 0.6291, 0.9468], ["Zr", 0.6839, 0.3396, 0.6838], ["O", 0.0638, 0.9158, 0.77], ["Zr", 0.8246, 0.3027, 0.1107], ["Zr", 0.1839, 0.8067, 0.8477], ["Zr", 0.078, 0.6326, 0.1241], ["La", 0.8725, 0.8627, 0.6893], ["O", 0.7937, 0.1247, 0.1264], ["O", 0.476, 0.9869, 0.8013], ["O", 0.338, 0.5023, 0.7453], ["O", 0.4837, 0.9557, 0.5489], ["La", 0.134, 0.6503, 0.5615], ["O", 0.5193, 0.4693, 0.2295], ["O", 0.0644, 0.1314, 0.9287], ["Zr", 0.4599, 0.833, 0.6895], ["Zr", 0.3876, 0.3309, 0.8213], ["O", 0.6984, 0.1937, 0.801]]}, "structure_after_r2scan": {"lattice_angstrom": [[11.155, -0.13, -0.111], [-0.13, 10.805, 0.094], [-0.111, 0.094, 11.551]], "sites_fractional": [["O", 0.7144, 0.8437, 0.1984], ["O", 0.4248, 0.4638, 0.9557], ["O", 0.1236, 0.641, 0.7935], ["O", 0.1084, 0.5469, 0.2788], ["La", 0.1484, 0.2942, 0.0549], ["O", 0.3375, 0.7161, 0.9211], ["O", 0.9444, 0.6168, 0.4559], ["La", 0.6282, 0.3664, 0.3646], ["Zr", 0.9373, 0.4799, 0.332], ["O", 0.6205, 0.1991, 0.5197], ["O", 0.9116, 0.3167, 0.9557], ["La", 0.0864, 0.9804, 0.0887], ["O", 0.2273, 0.8149, 0.4359], ["O", 0.8613, 0.3242, 0.7259], ["O", 0.4554, 0.7295, 0.5284], ["La", 0.3914, 0.1623, 0.5598], ["O", 0.3001, 0.0401, 0.3828], ["O", 0.7756, 0.0389, 0.3571], ["Zr", 0.1291, 0.978, 0.4618], ["Zr", 0.6527, 0.0111, 0.1833], ["O", 0.2909, 0.8095, 0.6987], ["O", 0.0564, 0.4508, 0.6342], ["Zr", 0.4998, 0.3625, 0.0867], ["O", 0.4494, 0.221, 0.9624], ["Zr", 0.3997, 0.8466, 0.3978], ["Zr", 0.9725, 0.3066, 0.5788], ["Zr", 0.2524, 0.5415, 0.9021], ["O", 0.9186, 0.4822, 0.1514], ["La", 0.7434, 0.6317, 0.1329], ["O", 0.7591, 0.5594, 0.3367], ["O", 0.2729, 0.0893, 0.1186], ["O", 0.2684, 0.5904, 0.1017], ["O", 0.2497, 0.9811, 0.9063], ["La", 0.9347, 0.5082, 0.822], ["Zr", 0.4124, 0.0334, 0.9755], ["Zr", 0.4195, 0.7113, 0.0858], ["Zr", 0.4423, 0.5408, 0.6087], ["O", 0.0861, 0.5066, 0.9822], ["Zr", 0.3792, 0.155, 0.2598], ["O", 0.8161, 0.3124, 0.2924], ["O", 0.0188, 0.1751, 0.71], ["Zr", 0.1626, 0.0852, 0.7714], ["Zr", 0.6567, 0.0203, 0.4912], ["Zr", 0.6564, 0.6458, 0.8487], ["Zr", 0.7675, 0.6082, 0.521], ["O", 0.5429, 0.1974, 0.1932], ["O", 0.9443, 0.7287, 0.1826], ["O", 0.6764, 0.4721, 0.7818], ["O", 0.3239, 0.1755, 0.7543], ["O", 0.7427, 0.7926, 0.4979], ["O", 0.6627, 0.8253, 0.7857], ["O", 0.8403, 0.0029, 0.8671], ["O", 0.606, 0.0226, 0.0048], ["O", 0.4864, 0.3452, 0.666], ["O", 0.6806, 0.3956, 0.0761], ["Zr", 0.661, 0.012, 0.8377], ["La", 0.3179, 0.5001, 0.3018], ["O", 0.205, 0.0569, 0.6005], ["O", 0.4072, 0.2849, 0.3874], ["Zr", 0.9303, 0.1582, 0.3264], ["O", 0.0116, 0.8523, 0.5265], ["O", 0.3286, 0.3215, 0.1705], ["O", 0.0297, 0.9905, 0.2964], ["O", 0.9951, 0.1207, 0.4858], ["O", 0.8349, 0.6449, 0.6821], ["O", 0.016, 0.3333, 0.4041], ["O", 0.5771, 0.6721, 0.0059], ["O", 0.733, 0.0107, 0.6439], ["O", 0.427, 0.8934, 0.0906], ["O", 0.6059, 0.5018, 0.532], ["O", 0.8063, 0.392, 0.5279], ["O", 0.1167, 0.784, 0.0186], ["O", 0.5287, 0.991, 0.326], ["O", 0.3009, 0.5323, 0.5012], ["O", 0.5091, 0.6551, 0.734], ["O", 0.404, 0.7234, 0.2695], ["La", 0.881, 0.8279, 0.3447], ["Zr", 0.9, 0.1783, 0.8417], ["O", 0.2233, 0.3495, 0.8796], ["O", 0.0095, 0.2151, 0.1775], ["O", 0.8137, 0.6355, 0.9363], ["Zr", 0.6825, 0.3359, 0.6681], ["O", 0.0682, 0.9168, 0.7689], ["Zr", 0.8303, 0.3055, 0.1101], ["Zr", 0.1893, 0.8082, 0.8491], ["Zr", 0.0732, 0.6223, 0.1185], ["La", 0.8745, 0.8627, 0.6868], ["O", 0.7942, 0.123, 0.1395], ["O", 0.4756, 0.9764, 0.8119], ["O", 0.3285, 0.4986, 0.7431], ["O", 0.4883, 0.9623, 0.5533], ["La", 0.1373, 0.65, 0.5698], ["O", 0.5128, 0.4894, 0.216], ["O", 0.062, 0.1272, 0.9306], ["Zr", 0.4647, 0.8303, 0.6898], ["Zr", 0.3938, 0.3308, 0.8206], ["O", 0.687, 0.1933, 0.7956]]}, "run_times": ["r²SCAN and HSE06 on the channel in our DFT code, 2 runs (3 to 12 atoms): 8 to 30 s each on 16 vCPUs (AMD EPYC, Intel Xeon).", "melt, quench and vibrations of the glass with PET-MAD, 6 runs (97 atoms): 1,274 to 2,112 s each on 4 vCPUs (AMD EPYC, Intel Xeon).", "r²SCAN relaxation of the glass in our DFT code, 6 runs (97 atoms): 145 to 419 s each on 16 vCPUs (AMD EPYC).", "levels of the glass in our DFT code, once with HSE06 and twice with dielectric-dependent PBE0, 6 runs (97 atoms): 240 to 477 s each on 16 vCPUs (AMD EPYC, Intel Xeon).", "melt and quench of the film with PET-MAD, 16 runs (126 atoms): 1,556 to 3,026 s each on 4 vCPUs (AMD EPYC).", "relaxation of the sheet on the film with PET-MAD and D3, 16 runs (162 atoms): 496 to 998 s each on 4 vCPUs (AMD EPYC).", "r²SCAN+rVV10 relaxation of the stack in our DFT code, 16 runs (162 atoms): 68 to 155 s each on 16 vCPUs (AMD EPYC, Intel Xeon)."]}